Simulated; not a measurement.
{"material": "amorphous SiO₂/largely crystalline HfO₂ with an oxide layer of 75% Eu and 25% La", "family": "dipole layers between amorphous silica and largely crystalline hafnia", "design": {"dopant": "Eu", "codopant": "La", "share": 25}, "added_cations_1e14_per_cm2": {"Eu": 5.44, "La": 1.81}, "method": "Learned potentials made this structure. NEP89 quenched the two films, and PET-MAD relaxed them, and then, with every mass set to 25 u, melted the middle of the stack at 5000 K, held it at 3200 K for 4.5 ps, cooled it to 1400 K in 9 ps and then to 100 K, and relaxed it. r²SCAN in VASP at 420 eV (PAW, Γ point, dipole correction) then relaxed it for up to 12 steps, towards 0.12 eV/Å. Atoms tagged 0 stayed where the potentials put them, and those tagged 2 moved as one body. A threshold shift is the vacuum step of a blank, which is the same stack with a layer of HfO₂, less this stack's. The learned potential is poor for open 4f shells, so it melted Y in place of Eu, and only the DFT relaxation tells the two apart. There Eu is trivalent, with its 4f electrons held in the core, so their levels are left out of the gap. Our DFT code has no PAW file of Eu, Gd or Yb with 4f in the core, so VASP calculated these cells. The undoped ones are our DFT code's.", "check_against_measurements": "This method missed its check: for six elements, differences between mean shifts were 0.32 V off, where 0.25 was allowed and predicting no change gives 0.44. That supports a large change's direction, and not its size. The other quantities are unchecked. No measured shift was compared for Eu.", "limits": "There is no silicon channel, gate metal or fixed charge, and the layer was put at the interface by hand. The potentials have no explicit long-range electrostatics. PET-MAD's energies favour large dipoles more than r²SCAN's do, so it probably exaggerates differences between layers. The slab's free faces can set its gap. The melt's height is fixed by an assumed volume for each oxide, which the added thickness mostly repeats.", "note": "This is one small glass. Its step scatters from glass to glass by 0.6 to 1.2 V, depending on the layer, so only the mean of many is a prediction. A state's shares are of its weight inside VASP's PAW spheres, and another division would give other shares.", "zero_of_the_shifts": "The blank only adds HfO₂ to HfO₂, which should shift nothing, yet its vacuum step lies 0.26 ± 0.05 V from that of the stack with no layer, for an unknown cause. So the zero of these shifts is unsure by about that much, and those from the blank were mostly more negative than the measured ones.", "threshold_shift_of_all_cells_V": {"mean": -0.453, "standard_error": 0.068, "cells": 128, "mean_from_the_stack_with_no_layer": -0.188}, "r2SCAN": {"vacuum_step_hafnia_less_silica_eV": -1.539, "slab_gap_eV": 4.055, "highest_filled_state_shares": {"O": 0.93, "Si": 0.0, "Hf": 0.0, "Eu": 0.07, "La": 0.0}, "lowest_empty_state_shares": {"O": 0.15, "Si": 0.0, "Hf": 0.84, "Eu": 0.01, "La": 0.0}, "threshold_shift_V": 0.623, "largest_force_left_eV_per_angstrom": 0.541, "dopants": {"Eu": {"effective_coordination_number": 5.04, "oxygen_bond_angstrom": 2.29, "share_of_its_oxygens_on_Si": 0.48, "share_of_its_oxygens_on_Hf": 0.56}, "La": {"effective_coordination_number": 4.89, "oxygen_bond_angstrom": 2.41, "share_of_its_oxygens_on_Si": 0.73, "share_of_its_oxygens_on_Hf": 0.55}}, "Si_O_Si_bridges": 40, "oxygens_on_one_Si": 16, "O_O_bonds": 0}, "structure_from_the_learned_potentials": {"cell_angstrom": [10.5, 10.5, 30.0], "elements": "O O O O O O O O O O Si O O Si O Si O Si Si Si O O Si O Si Si O O O O O O O O O Si Si Si Si O O O O Si Si Si Si O O O O O O Si O Si Si Si O Si Si O O O Si O O O O O O O O O Hf O O Hf O O O O Hf Hf O Hf Hf O O O O O O O Hf Hf Hf O O O Hf O O O O Hf O O O O O Hf Hf O O O O Hf O O O Hf Hf O O Hf Hf O O O Hf O Hf O O Hf Hf O Hf O Hf O O O Eu Eu O O Eu O Eu O O O O O O O O Eu La La Eu O", "tags": "11111101011001100110110011000111111010000000110010101101010001010100000021221212222211112112111112211221111222121222221121212211222221111121221111111111111111111111", "positions_angstrom": [[2.124, 4.626, 11.783], [5.05, 5.658, 15.319], [9.796, 9.944, 11.343], [1.343, 0.491, 10.192], [10.013, 5.051, 11.306], [8.157, 0.744, 18.93], [4.453, 9.65, 7.066], [1.251, 9.195, 13.155], [8.537, 1.467, 6.617], [7.168, 8.906, 12.543], [3.691, 5.031, 11.916], [7.376, 3.233, 5.304], [0.946, 4.693, 7.306], [6.237, 1.418, 15.701], [5.84, 0.119, 10.907], [6.876, 3.673, 9.227], [5.668, 2.308, 6.829], [5.754, 9.286, 11.846], [1.662, 2.039, 10.583], [7.638, 4.477, 6.345], [7.59, 4.642, 10.314], [6.957, 2.121, 9.727], [7.037, 1.801, 6.089], [3.736, 7.984, 9.125], [10.299, 4.553, 15.263], [10.433, 10.277, 9.874], [4.227, 7.091, 6.718], [0.634, 2.072, 6.897], [2.06, 8.692, 7.199], [9.4, 8.06, 13.224], [4.899, 3.974, 12.172], [4.014, 5.856, 10.581], [9.547, 10.434, 14.085], [0.537, 2.648, 11.654], [8.45, 7.103, 10.855], [10.15, 5.696, 7.33], [8.089, 7.54, 12.386], [1.544, 3.213, 7.635], [5.978, 0.838, 9.476], [6.539, 0.26, 5.712], [0.088, 8.867, 9.031], [5.784, 6.479, 8.694], [7.687, 3.846, 7.843], [4.573, 2.698, 7.955], [3.612, 5.228, 14.675], [4.792, 7.034, 9.861], [0.469, 8.68, 7.449], [9.09, 5.178, 6.204], [5.484, 7.956, 10.979], [5.279, 3.87, 8.87], [4.662, 9.754, 12.924], [10.352, 9.984, 6.674], [3.082, 2.026, 11.277], [10.201, 9.53, 12.916], [9.738, 0.863, 8.804], [0.608, 4.202, 12.134], [5.798, 6.813, 7.087], [8.904, 5.642, 10.304], [4.536, 1.378, 8.911], [9.944, 0.983, 7.204], [3.575, 8.362, 7.536], [7.42, 6.306, 13.132], [6.461, 5.6, 6.258], [5.133, 1.229, 19.035], [6.073, 9.755, 6.929], [4.824, 1.798, 16.43], [9.519, 5.755, 8.823], [6.605, 8.215, 6.777], [3.15, 3.108, 7.294], [6.627, 10.364, 8.344], [1.504, 2.949, 9.223], [10.481, 7.232, 6.932], [4.69, 1.302, 22.879], [2.912, 0.669, 21.062], [1.188, 8.023, 24.268], [1.185, 9.277, 22.685], [1.152, 8.208, 18.854], [6.436, 5.439, 23.168], [2.979, 0.89, 14.517], [1.19, 6.552, 22.88], [6.436, 4.064, 24.638], [8.184, 9.279, 22.685], [9.937, 5.44, 23.168], [4.689, 2.772, 24.27], [9.033, 4.008, 18.132], [0.982, 6.83, 20.432], [8.233, 1.606, 20.689], [9.892, 5.681, 21.08], [8.187, 6.555, 22.878], [6.354, 4.997, 17.536], [2.373, 5.384, 15.659], [1.19, 4.026, 22.688], [7.163, 3.078, 19.881], [6.386, 0.657, 21.091], [3.002, 4.591, 19.218], [10.112, 9.597, 19.041], [1.044, 1.674, 20.607], [2.939, 1.624, 24.696], [2.937, 4.065, 24.646], [9.925, 0.341, 21.038], [8.536, 4.524, 19.994], [9.933, 1.625, 24.695], [2.939, 6.876, 24.696], [4.812, 3.826, 19.859], [1.235, 5.554, 18.867], [5.587, 3.091, 18.002], [8.452, 6.351, 19.008], [6.437, 9.316, 24.643], [8.188, 1.307, 22.87], [4.688, 6.554, 22.876], [9.73, 9.739, 17.064], [9.935, 0.189, 23.169], [4.456, 1.98, 20.741], [6.436, 6.873, 24.695], [9.937, 6.875, 24.694], [4.693, 9.278, 22.683], [4.684, 4.027, 22.687], [2.937, 0.19, 23.168], [3.924, 6.279, 18.355], [9.83, 2.914, 20.551], [1.186, 1.302, 22.885], [6.446, 9.9, 19.296], [4.689, 8.023, 24.268], [5.418, 8.443, 18.399], [2.938, 9.316, 24.637], [8.187, 2.773, 24.264], [5.2, 7.038, 16.897], [0.502, 3.243, 15.978], [8.187, 4.031, 22.682], [6.442, 1.622, 24.693], [8.187, 8.024, 24.269], [9.936, 4.067, 24.639], [6.44, 0.187, 23.167], [0.654, 0.924, 18.816], [3.584, 3.58, 17.623], [8.254, 5.625, 17.092], [8.154, 7.537, 20.743], [10.3, 5.971, 16.166], [1.187, 2.775, 24.272], [6.24, 1.994, 14.178], [2.938, 5.437, 23.173], [9.932, 9.316, 24.64], [6.786, 5.821, 20.949], [7.14, 2.385, 16.72], [1.742, 6.882, 17.088], [8.425, 9.108, 15.403], [0.271, 4.506, 13.702], [7.242, 7.266, 16.327], [2.698, 2.531, 15.901], [3.62, 6.039, 13.244], [3.033, 9.283, 14.241], [6.808, 10.424, 15.879], [2.899, 6.051, 20.929], [3.711, 3.615, 14.374], [10.048, 8.22, 20.763], [8.645, 4.352, 15.352], [2.495, 3.017, 20.348], [8.188, 8.87, 19.186], [3.558, 7.963, 16.067], [4.303, 1.771, 12.93], [9.383, 1.856, 17.082], [6.607, 4.426, 13.888], [4.95, 6.943, 20.342], [6.355, 8.504, 20.801]]}, "structure_after_r2SCAN": {"cell_angstrom": [10.5, 10.5, 30.0], "elements": "O O O O O O O O O O Si O O Si O Si O Si Si Si O O Si O Si Si O O O O O O O O O Si Si Si Si O O O O Si Si Si Si O O O O O O Si O Si Si Si O Si Si O O O Si O O O O O O O O O Hf O O Hf O O O O Hf Hf O Hf Hf O O O O O O O Hf Hf Hf O O O Hf O O O O Hf O O O O O Hf Hf O O O O Hf O O O Hf Hf O O Hf Hf O O O Hf O Hf O O Hf Hf O Hf O Hf O O O Eu Eu O O Eu O Eu O O O O O O O O Eu La La Eu O", "tags": "11111101011001100110110011000111111010000000110010101101010001010100000021221212222211112112111112211221111222121222221121212211222221111121221111111111111111111111", "positions_angstrom": [[2.118, 4.614, 11.652], [5.049, 5.193, 15.251], [9.795, 9.956, 11.328], [1.367, 0.467, 10.159], [9.99, 4.972, 11.311], [8.226, 0.514, 18.728], [4.453, 9.65, 7.066], [1.349, 8.985, 12.811], [8.537, 1.467, 6.617], [7.315, 8.935, 12.462], [3.663, 5.009, 11.952], [7.376, 3.233, 5.304], [0.946, 4.693, 7.306], [6.364, 1.31, 15.603], [5.865, 0.156, 10.923], [6.876, 3.673, 9.227], [5.668, 2.308, 6.829], [5.889, 9.285, 11.798], [1.689, 2.011, 10.554], [7.638, 4.477, 6.345], [7.582, 4.636, 10.325], [6.962, 2.124, 9.727], [7.037, 1.801, 6.089], [3.736, 7.984, 9.125], [10.35, 4.394, 15.225], [10.44, 10.277, 9.862], [4.227, 7.091, 6.718], [0.634, 2.072, 6.897], [2.06, 8.692, 7.199], [9.489, 7.973, 13.158], [4.866, 3.959, 12.264], [4.097, 5.925, 10.707], [9.836, 10.275, 14.118], [0.572, 2.587, 11.648], [8.496, 7.078, 10.82], [10.15, 5.696, 7.33], [8.146, 7.521, 12.339], [1.544, 3.213, 7.635], [5.978, 0.838, 9.476], [6.539, 0.26, 5.712], [0.088, 8.867, 9.031], [5.784, 6.479, 8.694], [7.687, 3.846, 7.843], [4.573, 2.698, 7.955], [3.518, 4.909, 14.71], [4.818, 7.056, 9.862], [0.469, 8.68, 7.449], [9.09, 5.178, 6.204], [5.612, 8.002, 10.881], [5.279, 3.87, 8.87], [4.812, 9.638, 12.917], [10.352, 9.984, 6.674], [3.128, 2.017, 11.201], [10.325, 9.437, 12.825], [9.738, 0.863, 8.804], [0.638, 4.148, 12.102], [5.798, 6.813, 7.087], [8.921, 5.607, 10.297], [4.536, 1.378, 8.911], [9.944, 0.983, 7.204], [3.575, 8.362, 7.536], [7.409, 6.351, 13.118], [6.461, 5.6, 6.258], [5.192, 1.189, 19.039], [6.073, 9.755, 6.929], [4.913, 1.406, 16.338], [9.519, 5.755, 8.823], [6.605, 8.215, 6.777], [3.15, 3.108, 7.294], [6.627, 10.364, 8.344], [1.504, 2.949, 9.223], [10.481, 7.232, 6.932], [4.832, 1.022, 22.722], [3.031, 0.515, 20.956], [1.33, 7.743, 24.112], [1.328, 8.997, 22.528], [1.441, 8.085, 18.99], [6.579, 5.158, 23.011], [2.957, 0.494, 14.422], [1.332, 6.272, 22.724], [6.578, 3.784, 24.482], [8.326, 8.999, 22.529], [10.08, 5.16, 23.012], [4.832, 2.491, 24.113], [9.002, 3.734, 18.024], [1.138, 6.608, 20.379], [8.322, 1.301, 20.521], [10.019, 5.426, 20.958], [8.329, 6.274, 22.721], [6.335, 4.921, 17.615], [2.336, 5.228, 15.725], [1.333, 3.746, 22.532], [7.216, 2.824, 19.915], [6.608, 0.228, 20.944], [2.948, 4.402, 18.958], [10.301, 9.314, 18.984], [1.146, 1.431, 20.453], [3.082, 1.344, 24.539], [3.079, 3.785, 24.49], [10.067, 0.087, 20.893], [8.644, 4.246, 19.922], [10.075, 1.345, 24.539], [3.082, 6.595, 24.539], [4.821, 3.83, 19.702], [1.241, 5.429, 18.762], [5.581, 2.907, 17.909], [8.558, 6.11, 18.91], [6.579, 9.035, 24.487], [8.33, 1.027, 22.713], [4.83, 6.274, 22.72], [10.1, 9.044, 17.017], [10.077, -0.091, 23.012], [4.463, 1.956, 20.668], [6.578, 6.593, 24.538], [10.08, 6.595, 24.538], [4.836, 8.998, 22.527], [4.827, 3.746, 22.53], [3.079, -0.091, 23.012], [3.859, 6.056, 18.126], [9.93, 2.634, 20.41], [1.329, 1.022, 22.728], [6.564, 9.537, 19.209], [4.831, 7.743, 24.111], [5.564, 8.144, 18.198], [3.08, 9.036, 24.48], [8.33, 2.493, 24.108], [5.241, 6.74, 16.73], [0.49, 3.037, 15.917], [8.33, 3.751, 22.526], [6.584, 1.342, 24.536], [8.329, 7.744, 24.113], [10.078, 3.787, 24.483], [6.582, -0.094, 23.011], [0.757, 0.68, 18.658], [3.642, 3.297, 17.468], [8.268, 5.406, 17.038], [8.282, 7.239, 20.648], [10.273, 5.81, 16.118], [1.33, 2.495, 24.116], [6.295, 1.895, 14.086], [3.081, 5.157, 23.016], [10.075, 9.036, 24.484], [7.019, 5.442, 20.862], [7.111, 2.437, 16.591], [1.72, 6.92, 16.989], [8.635, 8.789, 15.347], [0.35, 4.44, 13.675], [7.267, 6.981, 16.168], [2.62, 2.006, 15.921], [3.47, 5.885, 13.355], [3.111, 8.866, 14.006], [7.31, 10.495, 15.839], [2.994, 5.694, 20.796], [3.385, 3.312, 14.346], [10.142, 7.958, 20.67], [8.691, 4.172, 15.252], [2.575, 2.786, 20.112], [8.322, 8.667, 19.152], [3.68, 7.723, 15.902], [4.271, 1.592, 12.925], [9.301, 1.653, 16.899], [6.762, 4.313, 13.703], [5.126, 6.364, 20.056], [6.442, 8.072, 20.623]]}, "run_times": ["melt and quench of 2 cells with the learned potential PET-MAD, 64 runs (164 atoms): 1,841 to 7,386 s each on 4 vCPUs (AMD EPYC, Intel Xeon).", "r²SCAN relaxation in VASP, 128 runs (164 atoms): 1,684 to 7,032 s each on 16 vCPUs (AMD EPYC, Intel Xeon).", "HSE06 single point in VASP, 4 runs (164 atoms): 1,469 to 5,395 s each on 16 vCPUs (AMD EPYC, Intel Xeon)."]}